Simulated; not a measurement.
{"material": "amorphous SiO₂/largely crystalline HfO₂ with an oxide layer of 75% Ga and 25% W", "family": "dipole layers between amorphous silica and largely crystalline hafnia", "design": {"dopant": "W", "codopant": "Ga", "share": 75}, "added_cations_1e14_per_cm2": {"Ga": 5.44, "W": 1.81}, "method": "Learned potentials made this structure. NEP89 quenched the two films, and PET-MAD relaxed them, and then, with every mass set to 25 u, melted the middle of the stack at 5000 K, held it at 3200 K for 4.5 ps, cooled it to 1400 K in 9 ps and then to 100 K, and relaxed it. r²SCAN at 500 eV (PAW, Γ point, dipole correction) then relaxed it for up to 12 steps, towards 0.12 eV/Å. Atoms tagged 0 stayed where the potentials put them, and those tagged 2 moved as one body. The undoped stacks' and crystalline oxides' values were calculated beforehand in the DFT code, with the same PAW files. A threshold shift is the vacuum step of a blank, which is the same stack with a layer of HfO₂, less this stack's.", "check_against_measurements": "This method missed its check: for six elements, differences between mean shifts were 0.32 V off, where 0.25 was allowed and predicting no change gives 0.44. That supports a large change's direction, and not its size. The other quantities are unchecked. No measured shift was compared for Ga. No measured shift was compared for W.", "limits": "There is no silicon channel, gate metal or fixed charge, and the layer was put at the interface by hand. The potentials have no explicit long-range electrostatics. PET-MAD's energies favour large dipoles more than r²SCAN's do, so it probably exaggerates differences between layers. The slab's free faces can set its gap. The melt's height is fixed by an assumed volume for each oxide, which the added thickness mostly repeats.", "note": "This is one small glass. Its step scatters from glass to glass by 0.6 to 1.2 V, depending on the layer, so only the mean of many is a prediction. A state's shares are as the DFT code divides it among the atoms, and another division would give other shares.", "zero_of_the_shifts": "The blank only adds HfO₂ to HfO₂, which should shift nothing, yet its vacuum step lies 0.26 ± 0.05 V from that of the stack with no layer, for an unknown cause. So the zero of these shifts is unsure by about that much, and those from the blank were mostly more negative than the measured ones.", "threshold_shift_of_all_cells_V": {"mean": 0.185, "standard_error": 0.071, "cells": 127, "mean_from_the_stack_with_no_layer": 0.453}, "r2SCAN": {"vacuum_step_hafnia_less_silica_eV": -0.793, "slab_gap_eV": 3.315, "highest_filled_state_shares": {"Si": 0.0, "O": 0.94, "Hf": 0.06, "Ga": 0.0, "W": 0.0}, "lowest_empty_state_shares": {"Si": 0.04, "O": 0.48, "Hf": 0.03, "Ga": 0.23, "W": 0.22}, "threshold_shift_V": -0.6, "largest_force_left_eV_per_angstrom": 1.29, "dopants": {"Ga": {"effective_coordination_number": 3.88, "oxygen_bond_angstrom": 1.858, "share_of_its_oxygens_on_Si": 0.21, "share_of_its_oxygens_on_Hf": 0.58}, "W": {"effective_coordination_number": 4.17, "oxygen_bond_angstrom": 1.808, "share_of_its_oxygens_on_Si": 0.0, "share_of_its_oxygens_on_Hf": 0.62}}, "Si_O_Si_bridges": 46, "oxygens_on_one_Si": 4, "O_O_bonds": 0}, "structure_from_the_learned_potentials": {"cell_angstrom": [10.5, 10.5, 29.0], "elements": "Si O O O O O O O O O Si Si O Si O O O O O Si O O Si Si Si O O Si O O O O O Si Si Si Si O O O Si O Si O O Si O Si O O O O O O O Si Si O O Si O Si Si O O Si O O O O O Si Hf Hf O Hf Hf O O O Hf O Hf O O O O O O O O O O O Hf Hf O O O O O O O O O O O Hf O O O Hf O Hf Hf O Hf O O Hf O Hf Hf O O Hf O O Hf O O Hf Hf O Hf O O O Hf O Hf O O Hf Ga O O O Ga O W O Ga O O O Ga Ga O O W O O O O Ga O", "tags": "01001000000011111010000110011010001111010101011010101011001001100001111011121212221222222221112211222112122112121211121212221112211121211112122111111111111111111111111", "positions_angstrom": [[1.001, 0.464, 6.264], [0.846, 9.397, 10.017], [0.733, 9.462, 5.638], [10.414, 1.648, 5.923], [6.987, 6.756, 11.896], [9.079, 9.995, 8.602], [3.467, 5.588, 7.476], [7.79, 6.24, 5.276], [2.524, 7.428, 5.651], [0.857, 7.606, 7.589], [3.625, 1.691, 6.728], [9.263, 5.832, 5.859], [9.893, 2.819, 11.891], [4.249, 9.847, 11.788], [6.51, 1.945, 12.954], [7.742, 4.282, 12.483], [0.6, 0.238, 12.254], [1.061, 4.887, 7.826], [10.1, 8.258, 15.309], [0.24, 6.236, 8.219], [2.949, 3.075, 7.215], [9.174, 3.035, 7.956], [0.988, 7.881, 5.987], [7.992, 5.879, 12.78], [3.405, 2.925, 10.681], [4.939, 6.402, 5.328], [7.831, 2.153, 5.898], [0.476, 1.675, 11.385], [0.276, 6.397, 9.849], [4.55, 7.909, 7.408], [4.597, 2.079, 9.949], [6.599, 3.22, 7.956], [0.977, 0.293, 7.87], [2.572, 4.368, 8.089], [8.473, 3.482, 11.277], [0.039, 10.451, 9.101], [0.371, 6.383, 11.485], [7.442, 9.004, 10.456], [10.41, 6.859, 5.266], [5.355, 8.705, 12.113], [3.802, 6.824, 6.443], [7.701, 2.403, 10.283], [9.294, 2.764, 6.332], [8.5, 4.551, 9.953], [5.089, 1.95, 6.06], [6.343, 7.944, 11.056], [2.949, 4.095, 9.646], [7.906, 3.385, 8.933], [2.004, 2.203, 11.17], [3.947, 0.714, 7.961], [4.296, 0.708, 12.659], [9.305, 6.053, 7.483], [10.356, 1.295, 9.958], [6.349, 5.993, 7.438], [0.666, 7.89, 12.07], [4.921, 2.194, 13.031], [7.565, 9.588, 8.932], [6.233, 4.165, 5.501], [9.486, 6.058, 12.215], [6.339, 5.727, 5.831], [6.504, 0.295, 8.706], [4.973, 0.688, 9.19], [1.219, 9.323, 11.587], [2.498, 0.951, 5.816], [7.126, 8.416, 7.913], [6.422, 2.822, 6.369], [9.533, 4.225, 5.607], [1.399, 5.204, 11.985], [5.634, 7.265, 9.744], [4.172, 3.318, 12.068], [4.491, 10.046, 10.201], [5.906, 7.376, 8.143], [1.762, 3.04, 19.56], [8.675, 2.78, 19.668], [7.069, 1.626, 19.337], [8.739, 7.081, 23.305], [3.647, 5.585, 18.396], [1.736, 8.336, 21.721], [5.295, 6.875, 18.687], [1.739, 0.361, 21.915], [3.488, 9.748, 22.204], [5.238, 8.336, 21.722], [8.329, 7.54, 15.841], [10.491, 5.932, 23.728], [3.488, 3.125, 23.676], [8.738, 5.609, 21.919], [10.488, 8.371, 23.677], [5.237, 3.085, 21.719], [6.984, 3.124, 23.675], [6.988, 8.374, 23.68], [3.49, 0.684, 23.729], [2.326, 8.68, 15.164], [3.519, 4.194, 20.044], [10.093, 4.755, 16.335], [3.489, 4.496, 22.204], [10.488, 9.746, 22.207], [3.314, 0.77, 16.137], [3.352, 6.426, 16.488], [10.489, 3.123, 23.674], [6.987, 0.684, 23.734], [1.739, 3.086, 21.719], [5.068, 1.681, 17.795], [0.1, 4.278, 20.077], [3.489, 5.934, 23.732], [8.6, 6.859, 17.72], [8.738, 8.336, 21.722], [5.24, 0.36, 21.915], [0.022, 0.426, 18.214], [6.922, 4.112, 20.098], [5.237, 5.61, 21.916], [1.694, 9.754, 18.155], [6.988, 9.746, 22.209], [5.254, 4.326, 18.184], [1.74, 7.081, 23.303], [5.258, 2.822, 19.549], [8.629, 10.418, 13.862], [6.843, 10.497, 17.704], [8.737, 0.36, 21.92], [7.14, 8.937, 16.359], [5.239, 1.831, 23.303], [10.421, 7.041, 19.769], [8.738, 1.832, 23.304], [5.238, 7.081, 23.305], [6.987, 5.935, 23.729], [1.658, 1.893, 17.792], [3.445, 0.326, 18.284], [3.44, 1.696, 19.757], [10.489, 0.684, 23.73], [1.74, 1.833, 23.302], [10.427, 9.582, 20.047], [6.904, 9.376, 19.916], [1.608, 8.3, 19.624], [6.987, 4.497, 22.204], [10.46, 1.748, 19.729], [10.489, 4.497, 22.204], [8.752, 4.397, 18.448], [9.03, 2.102, 17.522], [7.874, 6.328, 14.321], [8.691, 8.258, 19.594], [1.741, 5.611, 21.912], [10.474, 5.566, 18.426], [3.484, 8.375, 23.674], [8.738, 3.085, 21.72], [6.934, 5.585, 18.589], [10.036, 10.004, 14.819], [0.331, 0.565, 16.02], [2.847, 6.824, 19.623], [1.438, 2.914, 14.495], [7.58, 1.313, 14.254], [3.496, 9.418, 20.028], [8.735, 3.604, 16.414], [8.798, 9.867, 18.101], [1.449, 4.435, 13.612], [5.078, 9.627, 18.069], [2.772, 9.25, 11.954], [6.637, 1.062, 15.874], [1.773, 1.753, 15.85], [5.208, 8.46, 19.686], [8.669, 2.764, 14.843], [7.245, 4.57, 16.491], [1.849, 7.182, 15.841], [7.497, 6.75, 20.02], [1.37, 5.978, 14.593], [0.982, 7.224, 17.475], [1.773, 4.596, 18.154], [4.9, 1.723, 15.937], [4.526, 2.722, 14.514]]}, "structure_after_r2SCAN": {"cell_angstrom": [10.5, 10.5, 29.0], "elements": "Si O O O O O O O O O Si Si O Si O O O O O Si O O Si Si Si O O Si O O O O O Si Si Si Si O O O Si O Si O O Si O Si O O O O O O O Si Si O O Si O Si Si O O Si O O O O O Si Hf Hf O Hf Hf O O O Hf O Hf O O O O O O O O O O O Hf Hf O O O O O O O O O O O Hf O O O Hf O Hf Hf O Hf O O Hf O Hf Hf O O Hf O O Hf O O Hf Hf O Hf O O O Hf O Hf O O Hf Ga O O O Ga O W O Ga O O O Ga Ga O O W O O O O Ga O", "tags": "01001000000011111010000110011010001111010101011010101011001001100001111011121212221222222221112211222112122112121211121212221112211121211112122111111111111111111111111", "positions_angstrom": [[1.001, 0.464, 6.264], [0.851, 9.418, 10.022], [0.733, 9.462, 5.638], [10.414, 1.648, 5.923], [7.026, 6.763, 11.833], [9.079, 9.995, 8.602], [3.467, 5.588, 7.476], [7.79, 6.24, 5.276], [2.524, 7.428, 5.651], [0.857, 7.606, 7.589], [3.625, 1.691, 6.728], [9.263, 5.832, 5.859], [9.89, 2.836, 11.885], [4.249, 9.847, 11.774], [6.55, 1.793, 12.735], [7.707, 4.285, 12.477], [0.546, 0.19, 12.352], [1.061, 4.887, 7.826], [10.254, 8.33, 15.043], [0.24, 6.236, 8.219], [2.949, 3.075, 7.215], [9.174, 3.035, 7.956], [0.988, 7.881, 5.987], [7.992, 5.883, 12.746], [3.405, 2.902, 10.644], [4.939, 6.402, 5.328], [7.831, 2.153, 5.898], [0.477, 1.689, 11.424], [0.216, 6.452, 9.822], [4.55, 7.909, 7.408], [4.597, 2.066, 9.911], [6.599, 3.22, 7.956], [0.977, 0.293, 7.87], [2.572, 4.368, 8.089], [8.453, 3.483, 11.278], [0.035, 10.457, 9.101], [0.355, 6.384, 11.44], [7.436, 9.023, 10.456], [10.41, 6.859, 5.266], [5.356, 8.707, 12.114], [3.802, 6.824, 6.443], [7.726, 2.388, 10.27], [9.294, 2.764, 6.332], [8.476, 4.557, 9.955], [5.089, 1.95, 6.06], [6.34, 7.955, 11.044], [2.923, 4.076, 9.636], [7.906, 3.385, 8.933], [2.014, 2.147, 11.163], [3.947, 0.714, 7.961], [4.258, 0.724, 12.614], [9.305, 6.053, 7.483], [10.352, 1.262, 10.015], [6.349, 5.993, 7.438], [0.615, 7.892, 12.051], [4.988, 2.197, 12.898], [7.565, 9.588, 8.932], [6.233, 4.165, 5.501], [9.502, 5.985, 12.194], [6.339, 5.727, 5.831], [6.504, 0.295, 8.706], [4.976, 0.672, 9.18], [1.222, 9.295, 11.576], [2.498, 0.951, 5.816], [7.126, 8.416, 7.913], [6.422, 2.822, 6.369], [9.533, 4.225, 5.607], [1.422, 5.225, 11.836], [5.628, 7.274, 9.739], [4.226, 3.332, 11.968], [4.498, 10.026, 10.186], [5.906, 7.376, 8.143], [1.582, 3.076, 19.179], [8.536, 2.801, 19.284], [6.935, 1.632, 19.073], [8.544, 7.103, 22.904], [3.471, 5.632, 18.014], [1.541, 8.358, 21.319], [5.153, 6.85, 18.313], [1.544, 0.383, 21.514], [3.293, 9.77, 21.803], [5.043, 8.358, 21.321], [8.304, 7.898, 15.516], [10.297, 5.954, 23.327], [3.293, 3.147, 23.274], [8.544, 5.631, 21.518], [10.294, 8.393, 23.276], [5.042, 3.107, 21.318], [6.79, 3.146, 23.274], [6.793, 8.396, 23.279], [3.295, 0.707, 23.328], [2.228, 8.854, 14.762], [3.346, 4.237, 19.654], [9.98, 4.598, 15.919], [3.294, 4.518, 21.803], [10.294, 9.768, 21.806], [3.249, 0.85, 15.833], [3.16, 6.639, 16.198], [10.294, 3.145, 23.272], [6.793, 0.706, 23.332], [1.544, 3.108, 21.318], [5.001, 1.599, 17.548], [-0.118, 4.285, 19.663], [3.294, 5.956, 23.33], [8.492, 6.847, 17.234], [8.543, 8.358, 21.321], [5.046, 0.382, 21.514], [-0.156, 0.438, 17.822], [6.739, 4.154, 19.678], [5.042, 5.632, 21.514], [1.527, 9.782, 17.762], [6.793, 9.769, 21.808], [5.05, 4.32, 17.749], [1.545, 7.103, 22.901], [5.099, 2.861, 19.189], [8.451, 9.953, 13.92], [6.637, 10.401, 17.466], [8.543, 0.382, 21.518], [6.732, 8.84, 16.151], [5.044, 1.854, 22.901], [10.239, 7.012, 19.398], [8.543, 1.854, 22.903], [5.043, 7.104, 22.904], [6.792, 5.957, 23.328], [1.499, 1.924, 17.44], [3.258, 0.35, 17.963], [3.258, 1.747, 19.401], [10.294, 0.706, 23.328], [1.545, 1.855, 22.901], [10.246, 9.587, 19.639], [6.726, 9.344, 19.478], [1.415, 8.285, 19.203], [6.792, 4.519, 21.803], [10.307, 1.74, 19.362], [10.295, 4.519, 21.802], [8.575, 4.369, 17.988], [8.893, 2.021, 17.212], [7.881, 6.429, 14.247], [8.547, 8.23, 19.194], [1.546, 5.633, 21.511], [10.281, 5.57, 17.993], [3.29, 8.397, 23.273], [8.543, 3.108, 21.319], [6.772, 5.565, 18.112], [10.314, 10.015, 14.242], [0.253, 0.65, 15.587], [2.756, 6.893, 19.277], [1.546, 2.873, 14.074], [7.524, 1.011, 14.06], [3.278, 9.46, 19.669], [8.621, 3.444, 16.003], [8.673, 9.756, 17.626], [1.406, 4.537, 13.501], [4.82, 9.58, 17.744], [2.768, 9.246, 11.91], [6.555, 0.964, 15.64], [1.703, 1.801, 15.54], [4.97, 8.424, 19.31], [8.685, 2.439, 14.512], [7.071, 4.271, 16.022], [1.67, 7.407, 15.525], [7.381, 6.706, 19.536], [1.241, 6.088, 14.379], [0.82, 7.308, 17.198], [1.601, 4.642, 17.774], [4.871, 1.738, 15.715], [4.672, 2.829, 14.343]]}, "run_times": ["melt and quench of 2 cells with the learned potential PET-MAD, 64 runs (167 atoms): 2,090 to 6,713 s each on 4 vCPUs (AMD EPYC, Intel Xeon).", "r²SCAN relaxation, 127 runs (167 atoms): 114 to 1,337 s each on 16 vCPUs (AMD EPYC, Intel Xeon).", "HSE06 single point, 4 runs (167 atoms): 432 to 1,443 s each on 16 vCPUs (AMD EPYC, Intel Xeon)."]}